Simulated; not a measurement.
{"formula": "Zr2RhIr", "space_group": "Cmcm", "property": "Mössbauer parameters", "of": {"nucleus": "193Ir"}, "method": {"name": "r²SCAN", "program": "dft", "known_error": "These runs use's own PAW data, which differ from the ground state's."}, "notes": ["Spin–orbit coupling is left out, which can move the gradients at and beside Ir. In our tests it moved some heavy elements' by next to nothing, and Bi's in Bi₂Se₃ by over half."], "values": {"sites": {"Ir": {"isomer_shift_mm_per_s": 2.46, "quadrupole_splitting_mm_per_s": 3.15, "Vzz_1e21_V_per_m2": 19.6, "asymmetry": 0.53, "Vzz_axis": "along a"}}}, "structure": {"cell": {"a": 3.42, "b": 19.809, "c": 4.31}, "sites": [["Zr", "4c", 0, 0.0617, 0.25], ["Zr", "4c", 0, 0.8042, 0.25], ["Rh", "4c", 0, 0.4443, 0.25], ["Ir", "4c", 0, 0.6676, 0.25]], "relaxed_in": "r²SCAN", "starting_structure": "a calculated one from the Open Quantum Materials Database"}, "ground_state": {"method": "r²SCAN", "program": "dft", "energy_above_hull_meV_per_atom": 0, "magnetic_order": "none"}, "notes_on_the_results": {"notes": ["The parameters are for atoms at rest. Velocities are for the γ ray of 73 keV. The splitting has the sign of eQVzz, for the ground level's tabulated quadrupole moment Q of +751 mb (Stone, IAEA, INDC(NDS)-0833, 2021).", "By Löwdin's projections in the DFT code, Ir's d orbitals hold 8.03 electrons, and dxy + dx²−y² − (dxz + dyz)/2 − dz² is −0.05, with z along the axis of Vzz. These counts move charge from anions to cations, so they compare only between sites with like neighbours, and to about 0.03 electron. A positive imbalance makes Vzz more positive, but uneven p orbitals, which aren't counted, often outweigh it.", "The isomer shift is against Ir metal, from the density at the nucleus by a straight line that is fitted to the measured shifts of 7 sites. So few sites make the known error itself unsure, and five of them are complex ions, which we calculated in salts of our own choice."]}, "run_times": {"this_property": ["r²SCAN single point with electric field gradients (8 atoms, 2,750 k-points): 2.6 min on 4 vCPUs (Intel Xeon).", "r²SCAN single point with electric field gradients on a coarser k-mesh as a check (8 atoms, 1,280 k-points): 51 s on 4 vCPUs (Intel Xeon).", "r²SCAN single point (8 atoms, 640 k-points): 36 s on 4 vCPUs (AMD EPYC).", "Together these used 16 vCPU-minutes."]}}